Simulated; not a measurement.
{"formula": "Cs3Ga2F9", "space_group": "P6_3/mmc", "property": "lattice thermal conductivity", "of": {"temperature_K": 300}, "method": {"name": "the phonons' Boltzmann equation with three-phonon, four-phonon and isotope scattering, and wave-like tunnelling between branches, on forces from r²SCAN", "program": "The DFT code, phono3py 4.13 and FourPhonon 1.3, with our own scripts for the force constants", "known_error": "In our test of r²SCAN near 300 K on 7 crystals with such strongly damped phonons, it was typically a factor of 1.4 from the measured value, and mostly too low."}, "notes": ["The crystal is taken as perfectly ordered, and any mixing of its elements on one kind of site, as in a solid solution, would usually lower the conductivity, and greatly if their masses differ widely.", "The conductivity is a mean over directions, for the perfect lattice as it is at 0 K, whether or not that survives to this temperature.", "The force constants were fitted to the forces in 46 randomly displaced supercells, with Born charges found by perturbation theory with r²SCAN.", "The strongest bonds set the cubic forces' share, which says little of a loosely held atom.", "The carriers' medians are weighted by the heat that each mode carries, and that of the free path needn't be the product of the other two. These medians follow whichever modes still carry the heat, so more scattering can raise them.", "Branches are counted from the lowest at each wavevector.", "The phonons' mesh has 243 wavevectors, and a listed mode's share of the heat is that of all its equivalent wavevectors together. The modes nearest Γ also stand for the longer waves that the mesh misses, so their shares, and those of the lowest frequencies, depend on the mesh. The four-phonon rates are sampled at random, so the lifetime and share of a mode that is scattered mostly that way can be far off.", "Tunnelling between branches is in the conductivity, and is left out of the shares of the heat and of the medians.", "An element's sites are numbered in the order in which the structure lists them.", "Wavevectors q are in the reciprocal axes of the conventional cell.", "The remaining notes are on the crystal's structure and ground state.", "The gap of a halide in r²SCAN is typically 25 to 35% too narrow, by our tests."], "caution": "Some of these results are doubtful; see the notes after them.", "structure": {"cell": {"a": 6.309, "c": 14.702}, "sites": [["Cs", "2c", "1/3", "2/3", 0.25], ["Cs", "4f", "1/3", "2/3", 0.5665], ["Ga", "4e", 0, 0, 0.1533], ["F", "6h", 0.8695, 0.739, 0.25], ["F", "12k", 0.1481, 0.2962, 0.0955]], "relaxed_in": "r²SCAN", "starting_structure": "a calculated one from the Materials Cloud three-dimensional crystals database, as copied in the data set Massive Atomic Diversity"}, "values": {"conductivity_W_per_m_K": 0.91, "conductivity_by_axis_W_per_m_K": {"a": 0.85, "b": 0.85, "c": 1.0}, "isotopically_pure_conductivity_W_per_m_K": 0.91, "conductivity_in_100_nm_grains_W_per_m_K": 0.82, "conductivity_by_axis_within_one_100_nm_grain_W_per_m_K": {"a": 0.76, "b": 0.76, "c": 0.93}, "frequency_below_which_heat_is_carried_in_100_nm_grains_cm-1": {"50%": 39, "90%": 257}, "percent_of_heat_by_the_lowest_three_branches_in_100_nm_grains": 42, "lattice_thermal_diffusivity_mm2_per_s": 0.46, "isochoric_heat_capacity_MJ_per_m3_K": 2.0, "heat_carriers": {"median_free_path_nm": 6.2, "median_speed_km_per_s": 1.5, "median_lifetime_ps": 3.9, "percent_of_heat_capacity_that_carries_half_the_heat": 1.6}, "frequency_below_which_heat_is_carried_cm-1": {"50%": 36, "90%": 246}, "percent_of_heat_by_frequency_cm-1": {"0 to 50": 62, "50 to 100": 19, "100 to 150": 1, "150 to 200": 1, "200 to 250": 7, "250 to 300": 5, "over 300": 5}, "percent_of_heat_by_branch": {"1": 14, "2": 19, "3": 14, "4": 4, "5": 7, "6": 1, "7 to 84": 40}, "modes_that_carry_the_most_heat": [{"branch": 2, "at": "q = (1/9, 0, 1/3)", "equivalent_wavevectors": 12, "frequency_cm-1": 16, "speed_km_per_s": 1.6, "lifetime_ps": 32, "percent_of_heat": 7.8}, {"branch": 3, "at": "q = (1/9, 0, 0)", "equivalent_wavevectors": 6, "frequency_cm-1": 21, "speed_km_per_s": 3.1, "lifetime_ps": 14, "percent_of_heat": 6.4}, {"branch": 5, "at": "q = (1/9, 0, 1/3)", "equivalent_wavevectors": 12, "frequency_cm-1": 29, "speed_km_per_s": 2.6, "lifetime_ps": 5.3, "percent_of_heat": 3.6}, {"branch": 1, "at": "q = (1/9, 0, 0)", "equivalent_wavevectors": 6, "frequency_cm-1": 11, "speed_km_per_s": 1.5, "lifetime_ps": 30, "percent_of_heat": 3.5}, {"branch": 3, "at": "q = (0, 0, 1/3)", "equivalent_wavevectors": 2, "frequency_cm-1": 20, "speed_km_per_s": 2.6, "lifetime_ps": 23, "percent_of_heat": 3.4}, {"branch": 1, "at": "q = (1/9, 0, 1/3)", "equivalent_wavevectors": 12, "frequency_cm-1": 16, "speed_km_per_s": 1.6, "lifetime_ps": 11, "percent_of_heat": 2.6}, {"branch": 2, "at": "q = (1/9, 0, 0)", "equivalent_wavevectors": 6, "frequency_cm-1": 11, "speed_km_per_s": 1.6, "lifetime_ps": 19, "percent_of_heat": 2.3}, {"branch": 11, "at": "q = (2/9, 1/9, 1/3)", "equivalent_wavevectors": 24, "frequency_cm-1": 58, "speed_km_per_s": 1.9, "lifetime_ps": 3.2, "percent_of_heat": 1.6}], "heat_capacity_weighted_anharmonic_linewidth_percent_of_frequency": 7.6, "cubic_forces_at_classical_thermal_displacements_percent_of_harmonic": 22, "four_phonon_percent_of_heat_carrying_phonons_scattering": 16, "tunnelling_percent_of_conductivity": 26}, "ground_state": {"method": "r²SCAN", "program": "dft", "energy_above_hull_meV_per_atom": 0, "magnetic_order": "none"}, "notes_on_the_results": {"notes": ["The conductivity would be 16% higher without four-phonon scattering, and unchanged in the relaxation-time approximation.", "Our own correction for the longest sound waves, which phono3py's mesh samples poorly, gives 10% of the conductivity.", "The grains' walls are taken to scatter every phonon. The conductivity in grains includes 0.23 W/(m K) of tunnelling, which was calculated again with the walls' scattering added to the modes' widths. The values by axis within one grain include tunnelling.", "Tunnelling isn't calculated again for the mean values without four-phonon scattering and with one isotope of each element, but is held at 0.23 W/(m K).", "By the fitted force constants, the lowest optical mode at Γ is 35 cm⁻¹, moving the atoms mostly perpendicular to c, with 51% of its kinetic energy on Cs (35% on Cs1 and 16% on Cs2), 27% on F (17% on F2) and 21% on Ga; and the lowest mode of the waves that double the cell, at A, is 18 cm⁻¹, moving the atoms mostly perpendicular to c, with 57% of its kinetic energy on Cs (38% on Cs2 and 20% on Cs1), 24% on F (16% on F2) and 19% on Ga. Under 40 cm⁻¹ the fit can be off by tens of cm⁻¹, and can hide a weak instability. A mode can be low because its atoms are heavy, so these shares needn't show which atom is held most loosely.", "At 300 K its phonons are strongly damped. Heat then also shifts their frequencies, which is left out, and can change the value by a third or more.", "A separate calculation of its harmonic spectrum, by frozen waves, found no imaginary mode at its own wavevectors."]}, "run_times": {"this_property": ["Drawing of randomly displaced supercells: 2 s on 4 vCPUs (AMD EPYC).", "r²SCAN single point, 50 runs: from 7 s (84 atoms, 2 k-points) to 51 s (140 atoms, 4 k-points) on 16 vCPUs (AMD EPYC), summing to 13 min.", "r²SCAN DFPT permittivity and Born charges with their ground state (28 atoms, 32 k-points, further k-points of its own for the field's response): 15 s on 16 vCPUs (AMD EPYC).", "phono3py and FourPhonon, phonon Boltzmann transport with three-phonon scattering and randomly sampled four-phonon processes, after a fit of force constants to given forces (28 atoms, 243 three-phonon q-points): 3.3 min on 16 vCPUs (Intel Xeon).", "Together these used 4.3 vCPU-hours."]}}